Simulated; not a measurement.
{"formula": "Li2GeO3", "space_group": "Cmc2_1", "property": "the elastic constants, and the bulk, shear and Young's moduli", "method": {"name": "small strains, starting from the crystal as relaxed in vdW-DF3-opt2", "program": "VASP 6.6.1", "run_in": "vdW-DF3-opt2", "as_run": ["VASP strained the relaxed crystal, in vdW-DF3-opt2."], "in_general": "The cell is strained slightly along each independent direction, its atoms are relaxed, and the elastic constants are read from the stresses, in the ground state's own method and magnetic order. The moduli are Hill's means for a dense polycrystal at 0 K. They say how a perfect crystal gives at first, and nothing of when it yields or breaks. Our DFT code, VASP or ABINIT gives the forces and stresses, and our own scripts fit the constants to them. Outside our DFT code they also relax the atoms, and they correct VASP's stress for its cutoff."}, "notes": ["VASP strained the relaxed crystal, in vdW-DF3-opt2."], "values": {"bulk_modulus_in_GPa": 73, "shear_modulus_in_GPa": 42, "Young's_modulus_in_GPa": 107}, "structure": {"cell": {"a": 9.605, "b": 5.461, "c": 4.882}, "sites": [["Li", "8b", 0.1749, 0.1588, 0], ["Ge", "4a", 0, 0.3203, 0.4911], ["O", "4a", 0, 0.3623, 0.8644], ["O", "8b", 0.1543, 0.1807, 0.3962]], "relaxed_in": "vdW-DF3-opt2", "starting_structure": "a measured one from the Crystallography Open Database"}, "notes_on_the_results": {"notes": ["Elastic constants in GPa (atoms relaxed under strains of about 1%, x along a and y in the plane of a and b): C₁₁ = 130, C₁₂ = 46.9, C₁₃ = 47.5, C₂₂ = 121, C₂₃ = 44.0, C₃₃ = 134, C₄₄ = 51.4, C₅₅ = 43.7, C₆₆ = 36.6.", "A polycrystal, by Hill's mean: bulk modulus 73.4 GPa, shear modulus 42.5 GPa, Young's modulus 107 GPa, Poisson's ratio 0.26."]}, "run_times": {"this_calculation": ["The learned potential PET-OMat, finite-difference Hessian to precondition DFT's relaxation, 7 runs (12 atoms): 10 to 12 s each on 4 vCPUs (AMD EPYC), summing to 79 s.", "VASP, vdW-DF3-opt2 relaxation in a fixed cell for the elastic constants, 7 runs (12 atoms, 144 k-points): from 1.7 min (2 steps) to 2.7 min (3 steps) on 16 vCPUs, summing to 16 min.", "Together these used 4.3 vCPU-hours."]}}